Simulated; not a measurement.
{"formula": "Y2MnIr3", "space_group": "R-3m", "property": "electric field gradients and quadrupole couplings", "method": {"name": "r²SCAN", "program": "dft", "known_error": "These runs use the DFT code's usual PAW data, as the ground state did."}, "notes": ["The gradients are for atoms at rest. Vzz is the tensor's principal value of largest size. A coupling is the size of eQVzz/h, for the isotope's tabulated quadrupole moment Q (Stone, IAEA, INDC(NDS)-0833, 2021).", "Spin–orbit coupling is left out, which can move the gradients at and beside Ir. In our tests it moved some heavy elements' by next to nothing, and Bi's in Bi₂Se₃ by over half.", "The gradients are those of the magnetic state, whose order, uneven filling of the orbitals or slight distortion can give a site a gradient or an asymmetry that the structure's symmetry forbids. Where it makes a site's atoms differ, the largest is given. An NQR line leaves out the hyperfine field of that order, which would split it.", "The remaining notes are on the crystal's structure and ground state.", "r²SCAN can give a metal moments that are too large, or that the real one lacks, and can choose the wrong order."], "caution": "Some of these results are doubtful; see the notes after them.", "structure": {"cell": {"a": 5.481, "c": 12.281}, "sites": [["Y", "6c", 0, 0, 0.3739], ["Mn", "3a", 0, 0, 0], ["Ir", "9d", 0.5, 0, 0.5]], "relaxed_in": "r²SCAN", "starting_structure": "a guess, made by putting other elements into another crystal's structure, and relaxing or resizing it with learned potentials"}, "values": {"sites": {"Y": {"Vzz_1e21_V_per_m2": 1.55, "asymmetry": 0.0}, "Mn": {"Vzz_1e21_V_per_m2": -5.23, "asymmetry": 0.0, "isotope": "55Mn", "quadrupole_coupling_size_MHz": 41.7, "highest_NQR_line_MHz": 12.5}, "Ir": {"Vzz_1e21_V_per_m2": -22.0, "asymmetry": 0.9, "Vzz_axis": "at 47° to its shortest bond (to Mn)", "isotope": "191Ir", "quadrupole_coupling_size_MHz": 435, "highest_NQR_line_MHz": 245}}}, "ground_state": {"method": "r²SCAN", "program": "dft", "energy_above_hull_meV_per_atom": 0, "magnetic_order": "ferromagnetic"}, "notes_on_the_results": {"notes": ["By Löwdin's projections in the DFT code, Ir's d orbitals hold 8.06 electrons, and dxy + dx²−y² − (dxz + dyz)/2 − dz² is +0.20, with z along the axis of Vzz. These counts move charge from anions to cations, so they compare only between sites with like neighbours, and to about 0.03 electron. A positive imbalance makes Vzz more positive, but uneven p orbitals, which aren't counted, often outweigh it.", "The gradient at Ir is less sure than the known error says.", "At Y and Mn, a coarser mesh of k-points may change the gradient by up to a quarter, or by 0.04 × 10²¹ V/m² where it is small.", "Where the asymmetry is near 1, Vzz's sign and axis say little.", "The remaining notes are on the crystal's structure and ground state.", "Learned potentials relaxed some other structures of this formula and put them higher, and DFT didn't calculate them, so one may still be lower."]}, "run_times": {"this_property": ["r²SCAN single point with electric field gradients (6 atoms, 16×16×16 k-mesh, spin-polarised): 28 s on 16 vCPUs (Intel Xeon).", "r²SCAN single point with electric field gradients on a coarser k-mesh as a check (6 atoms, 12×12×12 k-mesh, spin-polarised): 2.1 min on 4 vCPUs (Intel Xeon).", "r²SCAN single point (6 atoms, 1,024 k-points, spin-polarised): 83 s on 4 vCPUs (Intel Xeon).", "Together these used 21 vCPU-minutes."]}}